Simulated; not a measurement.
{"title": "Selective deposition: binding and first reactions of Ru(acac)₃ [tris(acetylacetonato)ruthenium] on wurtzite CoO(0001) with 5.7 bridging OH per nm² (a model of cobalt's native oxide)", "notation": "A star marks what is bound to the surface. acac is acetylacetonato.", "series": [{"series": "Selective deposition: Ru(acac)₃ [tris(acetylacetonato)ruthenium] on each surface", "what_changes": "the surface"}, {"series": "Selective deposition: each precursor on wurtzite CoO(0001) with 5.7 bridging OH per nm² (a model of cobalt's native oxide)", "what_changes": "the precursor"}], "method": {"slab": "The slab was cut from the bulk crystal, with 3 bilayers, an OH across each pair of top Co, and H on half of its back's O, so that every Co is Co(II) with four bonds. The whole slab was relaxed, and its lowest bilayer then held. An anneal with a learned potential moved half of the OH to other pairs, which r²SCAN+rVV10 found lower. Its moments are opposed, in the lowest collinear order that a search found, and its lattice is kept hexagonal. For this record DFT relaxed all but the 40 held atoms of the slab's 120 (Co₄₈H₁₆O₅₆), in a periodic cell of 12.74 by 12.74 Å at 120° (1.40 nm²) that is 32.5 Å high.", "dft": "Plane-wave PAW DFT in our DFT code, with a cutoff of 540 eV (around which the plane waves fade out), the Γ point alone, Gaussian smearing of 0.01 eV and a dipole correction. Each gas is one molecule in a box, at the same cutoff. Structures were converged on r²SCAN+rVV10's own forces, to 0.03 eV/Å unless a doubt says otherwise, by our optimiser, in which a learned potential only chooses the next point. Each energy is then a single point with a search for lower electronic states, magnetic ones included. That search keeps the slab's magnetic order. The values in HSE06-D3(BJ), optB88-vdW and rev-vdW-DF2 are such single points on r²SCAN+rVV10's structures, and not those methods' own minima or saddles. ωB97M-V was run only where r²SCAN+rVV10 gives the slab a gap of over 1.2 eV in all the states concerned.", "search_for_poses": "Poses of the whole molecule were proposed by the learned potential PET-MAD-S 1.6.0, the learned potential PET-OMat-S 1.0.0 and another learned potential, from 320 starts and by brief heating. DFT relaxed 7 of the lowest. The bound state is the lowest that stayed whole, of those and of the reactions' own starts, and a lower one may exist.", "search_for_reactions": "The sorts of reaction were chosen by rule, from the molecule's groups and the face's sites. Each was searched with the potential PET-MAD (PET-MAD-S 1.6, learned from r²SCAN without spin), with D3(BJ) added, from many docked starts at a few sites of each kind and from the lowest poses, by climbing from half-made bonds and by driving them. A second search with a learned potential proposed further paths. DFT followed the likeliest paths of the likeliest sorts, going by their tops and by how firmly their products are held. A product is its own path's, and a lower one may lie at another site. A saddle has a negative curvature in DFT, and was followed down on both sides. No barrier was searched for between the gas, the bound state and a path's own start. A lower path, or another reaction altogether, may exist.", "warnings": "The optimiser's points go through the program's interface for dynamics, which can warn of a trajectory's energy whenever the search jumps to an unrelated structure. A real change of electronic state at a given structure shows against its single point, and is then listed as a doubt.", "states": "All of these are r²SCAN+rVV10's, unless a key names another method. An atom's number is its place in the cell, and a bonded neighbour is any atom within about 1.3 times the sum of the covalent radii, which at a saddle can be a mere contact. Energies count from the surface before the step, with any arriving gas far away. An imaginary wavenumber is from DFT's curvature along a direction that the optimiser's model gave, so its size is a lower limit. Atoms' moments are Hirshfeld's. A slab's gap and edges are those of the whole thin slab at its k-points, surface states and underside included, so they aren't the material's own. Where a molecule has no bound empty level, its LUMO is a state of its box. The dipole is the whole cell's, and is positive where its positive end is on top. Lists of vibrations hold the other atoms still, and so can give a smaller imaginary one. Positions are those of the molecule and the atoms that hold it, with the vacuum along +z."}, "known_errors": ["This method's transition states missed our check against measurements: r²SCAN+rVV10 put 18 of 19, mostly of small molecules on silicon and metals, lower against the gas than experiments do, and was off by 0.38 eV on average (76% of their mean size, or 3.7 decades in a rate at 250 °C), and rev-vdW-DF2 by 0.30 eV (59%). A second check judged r²SCAN+rVV10's mean errors by pass marks that we fixed beforehand. Its measurements are mostly of small molecules, and its desorptions mostly of weakly bound ones, near 200 K. The 55 free-energy barriers to desorption from metals were 22% off, mostly too high, which passes, but is no better than guessing one value for all (rev-vdW-DF2 was 30% off, mostly too low, and misses). Without Au and Ag r²SCAN+rVV10's error is 32%, which would miss. The 31 on bare oxides and graphite were 18% off, which passes (rev-vdW-DF2 was 29% off, and misses). The 20 prefactors of desorption were 1.5 decades off, mostly too high, which only just passes, but is no better than guessing one value for all. The 16 free-energy barriers to a first reaction on metals were 26% off, mostly too low, which misses (rev-vdW-DF2 was 26% off, mostly too low, and misses). The 14 free-energy barriers to a layer's decomposition on metals were 51% off, mostly too high, which misses, and is no better than guessing one value for all (rev-vdW-DF2 was 50% off, and misses). The worst was four times too high, in a perfect layer that left its fragments no free site, and 3 more layers gave no value. The 10 chances that a precursor reacts at a collision were 4.2 decades off, too high in 8, which misses, and is no better than guessing one value for all (rev-vdW-DF2 was 4.0 decades off, too high in 8, and misses). About half of those references are our estimates from the dose that saturates a face, whereas the calculation is for its best site. The 12 chances that H₂ or CH₄ reacts at a collision with a metal were 1.6 decades off, too high in 12, which passes (rev-vdW-DF2 was 1.0 decades off, too high in 10, and passes). The 43 full layers' densities were 27% off, which misses. On metals the outcome was right for 42 of 43 molecules that react on heating, and 18 of 27 that leave whole, which misses. Another 5 of its slowest cases hadn't ended. No rate was checked for a precursor of Mo, Ru or Hf, on a native oxide, or for any precursor on a layer.", "In r²SCAN+rVV10, 39 bound states moved by 0.02 eV on average (1% of the binding), and by 0.2 eV at most. The tops of 34 fastest reactions moved by 0.11 eV (11% of the barrier): four were lower by 0.1 to 0.5 eV, and three were higher, the worst by 0.8 and 1.2 eV. Once a slower reaction's top fell by 0.5 eV, which made it the fastest. Both searches share their potentials and their rules for sites, so they can miss the same path.", "Four cases with cobalt's spin, three of them on its oxide, were repeated in VASP as r²SCAN+rVV10 single points. Of their 14 energies, 12 agree within 0.03 eV (by 1% of their mean size, on average). The other two are 0.4 and 1.1 eV higher in VASP (32% and 24%), which kept another spin in the first, and probably another electronic state in the second. Two repeats on the metal didn't finish.", "Outside the rates, energies are electronic ones, extrapolated to no smearing, with no zero-point, thermal or entropy terms and no spin–orbit coupling. They hold for this slab and coverage, and the slab's size wasn't varied for this case.", "The face is one ideal slab, without steps, defects or impurities other than any that its description names, and it carries one such molecule in each cell.", "These are calculated steps on ideal slabs, and no forecast of whether or where a film grows, even where the methods agree. A rule that we built on such steps called 22 of 50 published cases of selective deposition rightly (44%), where always saying “no selectivity” gets 25.", "On the cobalt oxide, rev-vdW-DF2 and optB88-vdW nearly close the slab's gap (to 0.1 and 0.2 eV, against 0.9 in r²SCAN+rVV10 and 2.6 in HSE06-D3(BJ)), so their values there deserve less trust. For two layers' loss by heat they put the products 0.4 to 1.1 eV (18 to 36%) below r²SCAN+rVV10's, where HSE06-D3(BJ) put them 0.3 eV above."], "doubts": ["A real native oxide is disordered, has the metal beneath it, and is closer to Co(OH)₂ and rock-salt CoO, whose Co has six bonds. Wurtzite stands in for those because a rock-salt slab had several orbital states within about 0.1 eV, between which repeated runs differed. No Hubbard U is applied to Co.", "Some of these results are doubtful; see the notes after them."], "binding": {"value": {"quantity": "adsorption energy, which is negative where it binds. With its sign turned it's the barrier to desorption, if none lies in the way of adsorption", "eV": {"r²SCAN+rVV10": -1.36, "HSE06-D3(BJ)": -1.33, "optB88-vdW": -1.39, "rev-vdW-DF2": -0.98}, "agreement": "The slab's 4 methods with dispersion agree on the sign, and span 0.41 eV, or 30% of r²SCAN+rVV10's value."}, "relaxed_poses_above_the_lowest_in_r²SCAN+rVV10_eV": "0.00, 0.05, 0.22, 0.53, 0.59, 0.66, 0.68. These are the relaxations' own energies, before any search for a lower magnetic state.", "held_by": "2 hydrogen bonds between its O and the face's H", "shortest_distances_Å": {"its O to the face's H": 1.94}, "states": {"the surface alone": {"bonded_neighbours_Å": {"Co85": "O70 1.96, O111 1.98, O69 1.99, O65 2.00", "H120": "O119 0.96"}, "bader_charges_e": {"Co85": 1.29, "H120": 0.57}, "moments_muB": {"cell": 0.0, "Co88": 2.56, "Co85": -2.56, "Co86": 2.56, "Co87": -2.56}, "gap_eV": {"r²SCAN+rVV10": 0.94, "HSE06-D3(BJ)": 2.61}, "band_edges_from_the_vacuum_eV": {"r²SCAN+rVV10": {"highest_filled": -4.19, "lowest_empty": -3.25}, "HSE06-D3(BJ)": {"highest_filled": -5.26, "lowest_empty": -2.65}}, "dipole_e_Å": -0.71}, "the free molecule": {"bonded_neighbours_Å": {"Ru121": "O128 1.99, O124 1.99, O138 1.99, O152 2.00, O156 2.01, O142 2.01", "H133": "C127 1.09", "O142": "C140 1.27, Ru121 2.01"}, "bader_charges_e": {"Ru121": 1.73, "H133": 0.03, "O142": -1.15}, "moments_muB": {"molecule": 1.0, "Ru121": 0.79}, "homo_lumo_gap_eV": {"r²SCAN+rVV10": 0.85, "HSE06-D3(BJ)": 2.41}}, "the bound molecule": {"bonded_neighbours_Å": {"Co85": "O70 1.96, O69 1.99, O65 1.99, O111 2.00", "H120": "O119 0.97", "Ru121": "O138 1.99, O156 1.99, O128 2.00, O124 2.01, O152 2.01, O142 2.01", "H133": "C127 1.10", "O142": "C140 1.28, Ru121 2.01"}, "bader_charges_e": {"Co85": 1.28, "H120": 0.61, "Ru121": 1.72, "H133": 0.0, "O142": -1.17, "sum over the atoms from the gas": -0.06}, "moments_muB": {"cell": -1.0, "Co94": -2.61, "Co93": 2.57, "Co95": 2.56, "Co87": -2.56}, "gap_eV": {"r²SCAN+rVV10": 0.18, "HSE06-D3(BJ)": 1.86}, "dipole_e_Å": -0.35}}, "vibrations": {"method": "r²SCAN+rVV10, harmonic, with imaginary wavenumbers written as negative", "moving_atoms": "C15H23O6Ru", "zero_point_energy_less_the_reactants_eV": 0.01, "wavenumbers_per_cm": [3606, 3512, 3191, 3186, 3178, 3140, 3138, 3138, 3122, 3121, 3105, 3100, 3097, 3096, 3075, 3060, 3039, 3035, 3033, 3032, 3002, 2990, 2961, 1579, 1570, 1556, 1551, 1541, 1538, 1486, 1479, 1475, 1468, 1465, 1464, 1463, 1451, 1451, 1449, 1447, 1444, 1426, 1415, 1386, 1383, 1381, 1380, 1371, 1359, 1356, 1294, 1289, 1286, 1220, 1218, 1215, 1046, 1045, 1043, 1043, 1043, 1041, 1039, 1038, 1035, 1027, 1023, 1015, 964, 961, 957, 950, 948, 941, 890, 808, 796, 795, 723, 707, 700, 691, 681, 671, 669, 659, 658, 638, 623, 618, 557, 554, 552, 476, 467, 454, 442, 435, 427, 359, 335, 313, 290, 286, 266, 260, 252, 248, 235, 227, 209, 195, 189, 185, 181, 176, 171, 165, 107, 94, 92, 89, 86, 76, 68, 61, 55, 47, 46, 44, 39, 31, 24, 20, 16]}, "positions_Å": "O65 1.43 1.07 12.03; O69 4.90 0.76 12.39; O70 3.30 3.52 12.37; Co85 3.16 1.62 12.84; O111 2.51 0.36 14.24; O119 9.58 -0.78 14.26; H120 9.51 -0.15 15.00; Ru121 7.78 0.39 17.73; C122 4.15 -0.34 19.87; C123 5.10 0.20 18.83; O124 6.27 -0.27 18.88; C125 4.62 1.12 17.88; C126 5.32 1.63 16.79; C127 4.65 2.54 15.82; O128 6.55 1.35 16.49; H129 4.06 -1.42 19.74; H130 3.17 0.12 19.81; H131 4.58 -0.17 20.86; H132 3.59 1.43 17.97; H133 4.58 2.02 14.85; H134 5.26 3.43 15.64; H135 3.64 2.82 16.14; C136 8.36 4.19 19.56; C137 8.56 3.02 18.63; O138 7.80 2.03 18.87; C139 9.53 3.10 17.63; C140 9.87 2.12 16.69; C141 11.02 2.39 15.77; O142 9.30 0.99 16.55; H143 9.01 5.02 19.33; H144 7.32 4.51 19.50; H145 8.53 3.86 20.59; H146 10.11 4.02 17.58; H147 11.12 1.59 15.03; H148 11.96 2.47 16.32; H149 10.89 3.35 15.25; C150 8.11 -3.41 15.80; C151 8.43 -2.26 16.70; O152 7.62 -1.29 16.64; C153 9.52 -2.36 17.58; C154 9.79 -1.49 18.64; C155 10.93 -1.79 19.58; O156 9.12 -0.45 18.94; H157 7.23 -3.94 16.18; H158 8.94 -4.11 15.69; H159 7.83 -3.02 14.81; H160 10.15 -3.23 17.48; H161 11.49 -2.67 19.28; H162 11.59 -0.92 19.62; H163 10.54 -1.93 20.58"}, "reactions": [{"sort": "scission of its Ru–acac bond", "equation": "Ru(acac)₃ → Ru(acac)₂* + acac*", "reacting_bonds": {"where_the_path's_search_began": "with the molecule's Ru brought to an OH bonded to two Co, and its O to a Co atom bonded to four O, across the bond between those", "bonds_to_form": ["Ru121–O113", "O128–Co89"], "bonds_to_break": ["Ru121–O124", "Ru121–O128"], "bonds_free_to_break_or_stay": ["O113–Co89"]}, "outcome": "Two saddles were found on the path. The product has a lower form, which a learned potential found and DFT relaxed, and the way to it wasn't calculated. The reaction energy is that form's.", "doubts": ["Some of these results are doubtful; see the notes after them."], "values": [{"quantity": "barrier, from the bound molecule to the highest saddle", "eV": {"r²SCAN+rVV10": 1.06, "HSE06-D3(BJ)": 1.3, "optB88-vdW": 1.01, "rev-vdW-DF2": 1.11}, "agreement": "The slab's 4 methods with dispersion span 0.29 eV, or 27% of r²SCAN+rVV10's value."}, {"quantity": "energy of the highest saddle, from the reactants apart", "eV": {"r²SCAN+rVV10": -0.3, "HSE06-D3(BJ)": -0.03, "optB88-vdW": -0.38, "rev-vdW-DF2": 0.13}, "agreement": "The slab's 4 methods with dispersion disagree on the sign, and span 0.51 eV, or 170% of r²SCAN+rVV10's value."}, {"quantity": "reaction energy with all the products on the surface, from the reactants apart", "eV": {"r²SCAN+rVV10": -2.22, "HSE06-D3(BJ)": -1.35, "optB88-vdW": -2.35, "rev-vdW-DF2": -1.92}, "agreement": "The slab's 4 methods with dispersion agree on the sign, and span 1.00 eV, or 45% of r²SCAN+rVV10's value."}], "notes": ["Where two minima follow each other on the path, the saddle between them wasn't located. They can differ in conformation or in bonding."], "states": [{"state": "the path's start", "is": "a minimum", "energy_eV": -1.36, "lengths_Å": {"Ru121–O113": 4.25, "O128–Co89": 3.74, "Ru121–O124": 2.01, "Ru121–O128": 2.0, "O113–Co89": 2.05}, "bonded_neighbours_Å": {"Co89": "O74 1.91, O69 1.94, O73 1.95, O113 2.05", "O113": "H114 0.97, Co93 2.03, Co89 2.05", "Ru121": "O138 1.99, O156 1.99, O128 2.00, O124 2.01, O152 2.01, O142 2.01", "O124": "C123 1.27, Ru121 2.01", "O128": "C126 1.29, Ru121 2.00"}, "bader_charges_e": {"Co89": 1.25, "O113": -1.27, "Ru121": 1.72, "O124": -1.15, "O128": -1.16, "sum over the atoms from the gas": -0.06}, "moments_muB": {"cell": -1.0, "Co94": -2.61, "Co93": 2.57, "Co95": 2.56, "Co87": -2.56}, "gap_eV": {"r²SCAN+rVV10": 0.18, "HSE06-D3(BJ)": 1.86}, "dipole_e_Å": -0.35}, {"state": "saddle 1", "is": "a saddle", "energy_eV": -0.3, "lengths_Å": {"Ru121–O113": 2.58, "O128–Co89": 2.76, "Ru121–O124": 2.07, "Ru121–O128": 2.39, "O113–Co89": 1.98}, "angles_deg": {"O124–Ru121–O113": 136, "O128–Ru121–O113": 64, "Co89–O113–Ru121": 113, "Ru121–O128–Co89": 95, "O113–Co89–O128": 66}, "imaginary_wavenumber_per_cm": 77, "bonded_neighbours_Å": {"Co89": "O69 1.93, O74 1.96, O113 1.98, O73 1.98", "O113": "H114 0.97, Co89 1.98, Co93 2.07", "Ru121": "O156 1.97, O142 2.02, O152 2.02, O138 2.03, O124 2.07, O128 2.39", "O124": "C123 1.27, Ru121 2.07", "O128": "C126 1.27, Ru121 2.39"}, "bader_charges_e": {"Co89": 1.3, "O113": -1.21, "Ru121": 1.66, "O124": -1.17, "O128": -1.21, "sum over the atoms from the gas": -0.14}, "moments_muB": {"cell": 1.0, "Co93": 2.57, "Co88": 2.56, "Co87": -2.56, "Co86": 2.55}, "gap_eV": {"r²SCAN+rVV10": 0.65, "HSE06-D3(BJ)": 2.26}, "dipole_e_Å": -0.26}, {"state": "intermediate 1", "is": "a minimum", "energy_eV": -1.54, "lengths_Å": {"Ru121–O113": 2.06, "O128–Co89": 3.11, "Ru121–O124": 2.05, "Ru121–O128": 3.66, "O113–Co89": 2.0}, "bonded_neighbours_Å": {"Co89": "O69 1.91, O74 1.93, O73 1.94, O113 2.00", "O113": "H114 0.99, Co89 2.00, Ru121 2.06", "Ru121": "O156 1.99, O142 2.00, O138 2.00, O152 2.03, O124 2.05, O113 2.06", "O124": "C123 1.29, Ru121 2.05", "O128": "C126 1.26, Co90 1.99"}, "bader_charges_e": {"Co89": 1.28, "O113": -1.2, "Ru121": 1.67, "O124": -1.18, "O128": -1.23, "sum over the atoms from the gas": -0.24}, "moments_muB": {"cell": 1.0, "Co85": -2.58, "Co92": 2.57, "Co90": 2.56, "Co88": 2.56}, "gap_eV": {"r²SCAN+rVV10": 0.43, "HSE06-D3(BJ)": 1.99}, "dipole_e_Å": -0.1, "other_bonds_since_the_reactants": "Co90–O128 formed"}, {"state": "intermediate 2", "is": "a minimum", "energy_eV": -1.35, "lengths_Å": {"Ru121–O113": 2.13, "O128–Co89": 2.21, "Ru121–O124": 2.1, "Ru121–O128": 3.91, "O113–Co89": 2.13}, "other_bonds_since_the_reactants": "Co89–O124, Co90–O128 and Ru121–C123 formed"}, {"state": "saddle 2", "is": "a saddle", "energy_eV": -1.03, "lengths_Å": {"Ru121–O113": 2.13, "O128–Co89": 2.17, "Ru121–O124": 2.43, "Ru121–O128": 3.77, "O113–Co89": 2.14}, "angles_deg": {"O124–Ru121–O113": 78, "O128–Ru121–O113": 60, "Co89–O113–Ru121": 104, "Ru121–O128–Co89": 62, "O113–Co89–O128": 99}, "imaginary_wavenumber_per_cm": 172, "bonded_neighbours_Å": {"Co89": "O69 1.99, O74 2.02, O73 2.06, O113 2.14, O128 2.17, O124 2.19", "O113": "H114 0.97, Co93 2.03, Co89 2.14, Ru121 2.13", "Ru121": "O142 1.98, O156 2.02, O138 2.02, O152 2.07, O113 2.13, C123 2.39", "O124": "C123 1.30, Co89 2.19", "O128": "C126 1.30, Co90 2.11, Co89 2.17"}, "bader_charges_e": {"Co89": 1.42, "O113": -1.19, "Ru121": 1.44, "O124": -1.2, "O128": -1.25, "sum over the atoms from the gas": -0.71}, "moments_muB": {"cell": -0.25, "Co89": -2.62, "Co90": 2.59, "Co88": 2.59, "Co85": -2.58}, "gap_eV": {"r²SCAN+rVV10": 0.0, "HSE06-D3(BJ)": 0.24}, "dipole_e_Å": -0.32, "other_bonds_since_the_reactants": "Co90–O128 and Ru121–C123 formed"}, {"state": "the path's end", "is": "a minimum", "energy_eV": -2.07, "lengths_Å": {"Ru121–O113": 2.1, "O128–Co89": 2.08, "Ru121–O124": 3.27, "Ru121–O128": 3.67, "O113–Co89": 2.33}, "bonded_neighbours_Å": {"Co89": "O74 1.99, O73 2.00, O69 2.04, O124 2.07, O128 2.08", "O113": "H114 0.97, Co93 2.02, Ru121 2.10", "Ru121": "O142 2.00, O156 2.01, O138 2.03, O152 2.04, O113 2.10, C125 2.31", "O124": "C123 1.28, Co89 2.07", "O128": "C126 1.26, Co89 2.08"}, "bader_charges_e": {"Co89": 1.41, "O113": -1.18, "Ru121": 1.42, "O124": -1.26, "O128": -1.26, "sum over the atoms from the gas": -0.59}, "moments_muB": {"cell": 1.0, "Co90": 2.6, "Co93": 2.59, "Co88": 2.59, "Co92": 2.56}, "gap_eV": {"r²SCAN+rVV10": 0.04, "HSE06-D3(BJ)": 0.43}, "dipole_e_Å": -0.21, "other_bonds_since_the_reactants": "Co89–O124 and Ru121–C125 formed"}, {"state": "the settled product", "bonded_neighbours_Å": {"Co89": "O74 1.98, O73 2.00, O69 2.06, O124 2.08, O128 2.09", "O113": "H114 0.97, Co93 2.00, Ru121 2.10", "Ru121": "O142 2.00, O156 2.01, O152 2.03, O138 2.06, O113 2.10, C125 2.31", "O124": "C123 1.27, Co89 2.08", "O128": "C126 1.27, Co89 2.09"}, "bader_charges_e": {"Co89": 1.41, "O113": -1.17, "Ru121": 1.39, "O124": -1.26, "O128": -1.26}, "moments_muB": {"cell": -0.11, "Co89": -2.6, "Co88": 2.58, "Co95": 2.58, "Co96": -2.57}, "gap_eV": {"r²SCAN+rVV10": 0.0, "HSE06-D3(BJ)": 0.13}, "dipole_e_Å": -0.23}], "vibrations_at_its_top": {"method": "r²SCAN+rVV10, harmonic, with imaginary wavenumbers written as negative", "moving_atoms": "C15H23O7Ru", "zero_point_energy_less_the_reactants_eV": -0.0, "wavenumbers_per_cm": [3647, 3463, 3191, 3189, 3189, 3141, 3140, 3138, 3131, 3121, 3114, 3095, 3094, 3093, 3079, 3061, 3059, 3032, 3028, 3027, 3011, 2996, 2981, 1593, 1575, 1565, 1547, 1541, 1538, 1487, 1484, 1476, 1466, 1464, 1463, 1458, 1456, 1455, 1448, 1445, 1443, 1427, 1425, 1414, 1382, 1377, 1375, 1374, 1359, 1355, 1287, 1284, 1280, 1225, 1220, 1201, 1043, 1042, 1041, 1040, 1040, 1035, 1034, 1032, 1024, 1022, 1020, 1014, 966, 961, 957, 947, 944, 941, 928, 860, 795, 794, 776, 766, 758, 702, 689, 668, 666, 664, 653, 644, 633, 563, 553, 551, 524, 473, 453, 446, 438, 433, 430, 407, 346, 330, 316, 311, 300, 279, 266, 258, 252, 247, 242, 234, 202, 200, 197, 185, 175, 172, 153, 140, 115, 104, 96, 89, 88, 83, 79, 76, 72, 59, 52, 45, 43, 37, 32, 16, -19, -91]}, "positions_Å": {"saddle 1": "O69 4.86 0.75 12.37; O73 7.99 0.67 12.12; O74 6.48 3.41 12.03; Co89 6.47 1.67 12.91; Co93 9.29 1.90 12.94; O113 7.78 2.10 14.33; H114 7.53 2.97 14.69; Ru121 7.24 0.97 16.59; C122 3.73 -0.17 18.87; C123 4.47 0.62 17.83; O124 5.58 0.11 17.46; C125 3.94 1.80 17.31; C126 4.45 2.41 16.16; C127 3.85 3.73 15.77; O128 5.38 1.93 15.43; H129 3.48 -1.15 18.46; H130 2.81 0.33 19.18; H131 4.38 -0.33 19.73; H132 3.07 2.22 17.78; H133 3.62 3.76 14.70; H134 4.60 4.50 15.95; H135 2.95 3.95 16.33; C136 7.89 5.03 17.81; C137 8.19 3.64 17.35; O138 7.17 2.88 17.26; C139 9.51 3.29 17.02; C140 9.96 2.08 16.51; C141 11.42 1.86 16.24; O142 9.22 1.07 16.21; H143 8.79 5.61 17.99; H144 7.29 5.54 17.05; H145 7.28 5.00 18.72; H146 10.26 4.06 17.17; H147 11.56 1.53 15.21; H148 11.79 1.06 16.88; H149 12.01 2.76 16.40; C150 7.84 -3.18 15.80; C151 7.79 -1.86 16.50; O152 7.32 -0.89 15.81; C153 8.27 -1.78 17.82; C154 8.32 -0.67 18.65; C155 8.85 -0.80 20.05; O156 7.94 0.52 18.37; H157 6.85 -3.45 15.42; H158 8.21 -3.98 16.44; H159 8.52 -3.10 14.94; H160 8.64 -2.71 18.24; H161 9.19 -1.81 20.26; H162 9.68 -0.10 20.19; H163 8.07 -0.53 20.76", "the settled product": "O69 4.87 0.77 12.26; O73 8.02 0.75 12.15; O74 6.50 3.44 12.08; Co89 6.52 1.72 13.06; Co93 9.44 1.88 12.87; O113 8.29 2.41 14.41; H114 8.34 3.37 14.36; Ru121 8.02 2.28 16.49; C122 6.41 -0.98 16.49; C123 6.28 0.26 15.66; O124 6.46 0.14 14.41; C125 5.86 1.46 16.31; C126 5.25 2.56 15.63; C127 4.54 3.59 16.45; O128 5.21 2.68 14.37; H129 7.19 -1.63 16.07; H130 5.45 -1.51 16.42; H131 6.62 -0.77 17.53; H132 5.62 1.37 17.36; H133 4.58 4.56 15.96; H134 4.96 3.67 17.46; H135 3.49 3.30 16.53; C136 7.64 6.61 16.60; C137 8.25 5.23 16.59; O138 7.43 4.25 16.43; C139 9.63 5.13 16.74; C140 10.39 3.96 16.82; C141 11.88 4.04 17.01; O142 9.94 2.78 16.74; H143 7.90 7.12 17.53; H144 8.04 7.21 15.78; H145 6.56 6.57 16.51; H146 10.17 6.07 16.81; H147 12.38 3.61 16.14; H148 12.16 3.44 17.88; H149 12.22 5.07 17.15; C150 10.18 -1.29 17.47; C151 9.31 -0.08 17.64; O152 8.89 0.44 16.55; C153 9.01 0.38 18.93; C154 8.27 1.51 19.28; C155 8.04 1.82 20.74; O156 7.76 2.36 18.48; H157 11.08 -1.01 16.91; H158 9.66 -2.04 16.86; H159 10.47 -1.73 18.42; H160 9.41 -0.21 19.75; H161 8.46 2.80 20.97; H162 6.96 1.88 20.93; H163 8.48 1.08 21.39"}, "notes_on_the_results": {"doubts": ["A lower electronic state turned up at the path's start, and was relaxed there. The path itself was followed in a higher one.", "Another proposed path, which might be lower, came to nothing in DFT. Its search ran out of time.", "The program warned of the electronic state or energy of the path's start (changed order)."]}}, {"sort": "exchange of its acac with the face's O–H", "equation": "O–H* + Ru(acac)₃ → O–Ru(acac)₂* + Hacac", "reacting_bonds": {"where_the_path's_search_began": "at an OH bonded to two Co, with that group's own hydrogen, from a start that also touches an OH bonded to two Co", "bonds_to_form": ["H106–O124", "Ru121–O105"], "bonds_to_break": ["O105–H106"], "pairs_that_the_search_drew_together": ["Ru121–O111"], "bonds_free_to_break_or_stay": ["Ru121–O124", "Ru121–O128"]}, "outcome": "Two saddles were found on the path.", "doubts": ["Some of these results are doubtful; see the notes after them."], "values": [{"quantity": "barrier, from the bound molecule to the highest saddle", "eV": {"r²SCAN+rVV10": 1.19, "HSE06-D3(BJ)": 1.27, "optB88-vdW": 1.16, "rev-vdW-DF2": 1.26}, "agreement": "The slab's 4 methods with dispersion span 0.11 eV, or 9% of r²SCAN+rVV10's value."}, {"quantity": "energy of the highest saddle, from the reactants apart", "eV": {"r²SCAN+rVV10": -0.17, "HSE06-D3(BJ)": -0.06, "optB88-vdW": -0.23, "rev-vdW-DF2": 0.28}, "agreement": "The slab's 4 methods with dispersion disagree on the sign, and span 0.51 eV, or 300% of r²SCAN+rVV10's value."}, {"quantity": "reaction energy with all the products on the surface, from the reactants apart", "eV": {"r²SCAN+rVV10": -1.15, "HSE06-D3(BJ)": -0.77, "optB88-vdW": -1.48, "rev-vdW-DF2": -1.01}, "agreement": "The slab's 4 methods with dispersion agree on the sign, and span 0.71 eV, or 62% of r²SCAN+rVV10's value."}, {"quantity": "reaction energy with the by-product in the gas, from the reactants apart", "eV": {"r²SCAN+rVV10": 0.33, "HSE06-D3(BJ)": 0.38, "optB88-vdW": -0.03, "rev-vdW-DF2": 0.18}, "agreement": "The slab's 4 methods with dispersion lie on both sides of zero, and span 0.41 eV, or 124% of r²SCAN+rVV10's value."}, {"quantity": "desorption energy of the by-product, which includes the surface's relaxation afterwards, with no barrier searched for", "eV": {"r²SCAN+rVV10": 1.48, "HSE06-D3(BJ)": 1.14, "optB88-vdW": 1.45, "rev-vdW-DF2": 1.19}, "agreement": "The slab's 4 methods with dispersion agree on the sign, and span 0.34 eV, or 23% of r²SCAN+rVV10's value."}], "notes": ["Where two minima follow each other on the path, the saddle between them wasn't located. They can differ in conformation or in bonding.", "HSE06-D3(BJ)'s values are less sure, since the program warned of the path's start and the surface after the step (changed order, dispersion reference change).", "rev-vdW-DF2's values are less sure, since the program warned of the path's start (misaligned moment)."], "states": [{"state": "saddle 1", "is": "a saddle", "energy_eV": -0.17, "lengths_Å": {"H106–O124": 1.74, "Ru121–O105": 2.53, "O105–H106": 0.97, "Ru121–O111": 4.13, "Ru121–O124": 2.34, "Ru121–O128": 2.06}, "angles_deg": {"O105–H106–O124": 134, "Ru121–O124–H106": 75, "H106–O105–Ru121": 79, "O124–Ru121–O105": 62, "O128–Ru121–O105": 138}, "imaginary_wavenumber_per_cm": 79, "bonded_neighbours_Å": {"O105": "H106 0.97, Co81 1.99, Co86 2.11", "H106": "O105 0.97", "O111": "H112 0.97, Co84 2.04, Co85 2.12, Co88 2.14", "Ru121": "O142 1.98, O138 2.02, O156 2.02, O152 2.04, O128 2.06, O124 2.34", "O124": "C123 1.27, Ru121 2.34", "O128": "C126 1.27, Ru121 2.06"}, "bader_charges_e": {"O105": -1.22, "H106": 0.6, "O111": -1.28, "Ru121": 1.67, "O124": -1.22, "O128": -1.17}, "moments_muB": {"cell": -1.0, "Co88": 2.61, "Co87": -2.61, "Co86": 2.6, "Co85": -2.57}, "gap_eV": {"r²SCAN+rVV10": 0.71, "HSE06-D3(BJ)": 2.25}, "dipole_e_Å": -0.2, "other_bonds_since_the_reactants": "Co86–O107, Co87–O109 and Co88–O111 formed"}, {"state": "the path's end", "is": "a minimum", "energy_eV": -1.15, "lengths_Å": {"H106–O124": 1.0, "Ru121–O105": 1.91, "O105–H106": 3.09, "Ru121–O111": 3.96, "Ru121–O124": 4.29, "Ru121–O128": 2.1}, "bonded_neighbours_Å": {"O105": "Ru121 1.91, Co81 1.93, Co86 1.93", "H106": "O124 1.00", "O111": "H112 0.96, Co84 2.02, Co85 2.06, Co88 2.12", "Ru121": "O105 1.91, O156 2.00, O152 2.00, O138 2.02, O142 2.05, O128 2.10", "O124": "H106 1.00, C123 1.32", "O128": "C126 1.28, Ru121 2.10"}, "bader_charges_e": {"O105": -1.1, "H106": 0.65, "O111": -1.23, "Ru121": 1.67, "O124": -1.21, "O128": -1.19}, "moments_muB": {"cell": -1.0, "Co88": 2.62, "Co85": -2.6, "Co94": -2.55, "Co96": -2.55}, "gap_eV": {"r²SCAN+rVV10": 0.35, "HSE06-D3(BJ)": 1.75}, "dipole_e_Å": 0.13, "other_bonds_since_the_reactants": "Co88–O111 formed"}, {"state": "the surface after the step", "is": "a minimum", "lengths_Å": {"Ru121–O105": 1.9, "Ru121–O111": 3.83}, "bonded_neighbours_Å": {"O105": "Ru121 1.90, Co81 1.92, Co86 1.93", "O111": "H112 0.96, Co85 2.02, Co84 2.05, Co88 2.18", "Ru121": "O105 1.90, O156 1.94, O152 1.98, O138 2.03, O142 2.03"}, "bader_charges_e": {"O105": -1.11, "O111": -1.25, "Ru121": 1.58}, "moments_muB": {"cell": -1.0, "Co88": 2.61, "Co85": -2.57, "Co87": -2.56, "Co96": -2.55}, "gap_eV": {"r²SCAN+rVV10": 0.47, "HSE06-D3(BJ)": 1.93}, "band_edges_from_the_vacuum_eV": {"r²SCAN+rVV10": {"highest_filled": -3.63, "lowest_empty": -3.16}, "HSE06-D3(BJ)": {"highest_filled": -4.47, "lowest_empty": -2.54}}, "dipole_e_Å": -0.27, "other_bonds_since_the_reactants": "Co88–O111 formed"}], "notes_on_the_results": {"doubts": ["The program warned of the electronic state or energy of saddle 1 (changed order).", "The program warned of the electronic state or energy of intermediate 1 (changed order).", "The program warned of the electronic state or energy of intermediate 2 (changed order).", "The program warned of the electronic state or energy of saddle 2 (changed order).", "The program warned of the electronic state or energy of the path's end (changed order)."]}}], "rates": {"about": "Rates are by transition-state theory, from each named method's energies on r²SCAN+rVV10's structures, with a value for each temperature. The spread is the range of the methods' logarithms. rev-vdW-DF2 and optB88-vdW are close kin, so their agreement shows little. Gases are ideal, with their translation, rigid rotation, symmetry number and spin. Calculated vibrations are r²SCAN+rVV10's harmonic ones, of the whole molecule and of the surface's light atoms that it engages. A small imaginary one counts as real, and any under 50 cm⁻¹ is raised to that. Estimated vibrations come from a rule of ours, which turns a gas's rigid motions into soft vibrations and is fitted to calculated ones, so their prefactors are only typical ones. On 919 calculated states, most of them outside that fit, it misses the free energy's thermal part by 12% on average (about 13-fold in a rate at 280 °C), and by far more with bulky ligands, so it's shifted to match a like calculated state where there is one. Every site is taken to cover 0.2 nm², to match the calculated one, to ignore its neighbours and to trap each molecule that strikes it while it's empty. Desorption follows from that by detailed balance. “At once” marks a constant over kT/h, about 10¹³ s⁻¹, where this theory fails and no spread is given. A reaction's rate is how fast an unreacted site is converted for good, if that were its only reaction. A product can fall back until its by-product leaves, or until a further step uses it up, which is assumed to take a second. Only the time that a site spends unreacted is counted, so a rate can exceed that step's. The rate includes the wait for a molecule, so it can't exceed the collisions, and methods that all reach that limit may still differ on the barrier. Tunnelling, other conformers and a weakly bound molecule's free gliding are left out, so the spread isn't the whole error. These are single steps on an ideal face, and not rates of growth.", "celsius": [150, 250, 350, 450], "gas_pressure_Pa": 10, "log10_collisions_with_a_site_per_second": [4.1, 4.1, 4.0, 4.0], "the_whole_molecule": {"vibrations": "calculated", "entropy_of_adsorption_J_per_mol_K_at_250_C_and_1_bar": -221, "desorption": {"log10_prefactor_per_second_at_250_C": 19.4, "arrhenius_activation_energy_eV_at_250_C": {"r²SCAN+rVV10": 1.28, "rev-vdW-DF2": 0.9, "optB88-vdW": 1.31, "HSE06-D3(BJ)": 1.25}, "log10_rate_constant_per_second": {"r²SCAN+rVV10": [4.1, 7.1, 9.0, 10.4], "rev-vdW-DF2": [8.6, 10.7, 12.1, 13.1], "optB88-vdW": [3.8, 6.8, 8.8, 10.2], "HSE06-D3(BJ)": [4.5, 7.4, 9.3, 10.6], "spread": [4.8, 3.9, 3.3, 2.9]}}, "log10_share_of_sites_taken_if_it_did_not_react": {"r²SCAN+rVV10": [-0.3, -3.0, -5.0, -6.4], "rev-vdW-DF2": [-4.5, -6.6, -8.1, -9.1], "optB88-vdW": [-0.2, -2.7, -4.8, -6.2], "HSE06-D3(BJ)": [-0.5, -3.3, -5.2, -6.6], "spread": [4.3, 3.9, 3.3, 2.9]}}, "reactions": [{"equation": "Ru(acac)₃ → Ru(acac)₂* + acac*", "note": "By r²SCAN+rVV10 at 450 °C its product mostly falls back, so its rate rests on the assumed further step, and would be higher if that is quicker.", "vibrations": "calculated", "over_its_transition_state_from_the_bound_molecule": {"log10_prefactor_per_second_at_250_C": 12.3, "arrhenius_activation_energy_eV_at_250_C": {"r²SCAN+rVV10": 1.06, "rev-vdW-DF2": 1.11, "optB88-vdW": 1.01, "HSE06-D3(BJ)": 1.3}, "log10_rate_constant_per_second": {"r²SCAN+rVV10": [-0.3, 2.1, 3.8, 5.0], "rev-vdW-DF2": [-0.9, 1.6, 3.3, 4.6], "optB88-vdW": [0.3, 2.6, 4.2, 5.3], "HSE06-D3(BJ)": [-3.1, -0.2, 1.8, 3.3], "spread": [3.4, 2.8, 2.4, 2.0]}}, "log10_reverse_rate_constant_per_second": {"r²SCAN+rVV10": [-8.3, -3.9, -1.0, 1.2], "rev-vdW-DF2": [-9.9, -5.2, -2.0, 0.3], "optB88-vdW": [-8.9, -4.4, -1.4, 0.8], "HSE06-D3(BJ)": [-1.2, 1.8, 3.9, 5.4], "spread": [8.7, 7.0, 5.9, 5.1]}, "log10_rate_of_first_reaching_its_product_per_site_per_second": {"r²SCAN+rVV10": [-0.6, -0.9, -1.2, -1.5], "rev-vdW-DF2": [-5.5, -5.0, -4.7, -4.5], "optB88-vdW": [0.2, -0.1, -0.6, -0.9], "HSE06-D3(BJ)": [-3.7, -3.5, -3.4, -3.3], "spread": [5.7, 4.9, 4.1, 3.6]}, "log10_rate_per_site_per_second_if_it_were_the_only_reaction": {"r²SCAN+rVV10": [-0.6, -0.9, -1.3, -2.7], "rev-vdW-DF2": [-5.5, -5.0, -4.7, -5.0], "optB88-vdW": [0.2, -0.1, -0.6, -1.8], "HSE06-D3(BJ)": [-3.7, -5.3, -7.3, -8.7], "spread": [5.7, 5.2, 6.7, 6.9]}}, {"equation": "O–H* + Ru(acac)₃ → O–Ru(acac)₂* + Hacac", "note": "By r²SCAN+rVV10 at 150 °C its product mostly falls back, so its rate rests on the assumed further step, and would be higher if that is quicker.", "vibrations": "calculated and estimated", "over_its_transition_state_from_the_bound_molecule": {"log10_prefactor_per_second_at_250_C": 11.8, "log10_rate_constant_per_second": {"r²SCAN+rVV10": [-2.3, 0.4, 2.3, 3.6], "rev-vdW-DF2": [-3.2, -0.3, 1.6, 3.1], "optB88-vdW": [-1.9, 0.7, 2.5, 3.8], "HSE06-D3(BJ)": [-3.2, -0.3, 1.6, 3.0], "spread": [1.3, 1.0, 0.9, 0.8]}}, "log10_rate_per_site_per_second_if_it_were_the_only_reaction": {"r²SCAN+rVV10": [-3.5, -3.3, -3.0, -3.0], "rev-vdW-DF2": [-7.7, -6.9, -6.4, -6.0], "optB88-vdW": [-2.1, -2.0, -2.3, -2.4], "HSE06-D3(BJ)": [-4.6, -3.9, -3.7, -3.7], "spread": [5.6, 4.9, 4.1, 3.6]}}]}, "notes_on_the_results": {"doubts": ["The lowest pose, at -1.84 eV in r²SCAN+rVV10, has one of the molecule's own bonds open. It isn't taken as the bound molecule, as a reaction's path opens such a bond on its way. That can be easy, and a molecule that settles in that pose is held more firmly, and may face higher barriers, than is given.", "D3's coefficients for Ru switch near these structures, by a step of about 0.12 eV for each such atom, so HSE06-D3(BJ)'s values are less sure.", "The program warned of the electronic state or energy of the bound molecule (changed order)."]}, "run_times": ["placing of the adsorbate's starts, by geometry alone: 10 s on 4 vCPUs (Intel Xeon).", "relaxations with a learned potential, and not DFT, 2 runs (163 atoms): 3 to 67 s each on one shared H100.", "anneals by molecular dynamics, and relaxations with a learned potential, and not DFT, 4 runs (148 to 163 atoms): 40 to 69 s each on one shared H100.", "search for poses with the learned potential PET-MAD-S 1.6.0 and D3 (163 atoms): 2,405 s on 16 vCPUs (AMD EPYC).", "search for poses with the learned potential PET-OMat-S 1.0.0 and D3 (163 atoms): 1,663 s on 16 vCPUs (AMD EPYC).", "r²SCAN+rVV10 relaxation in our DFT code, with the learned potential PET-MAD choosing the steps (120 atoms): 470 s on 16 vCPUs (AMD EPYC).", "r²SCAN+rVV10 single point in our DFT code, with a search for lower electronic states, 29 runs (120 to 163 atoms): 263 to 2,363 s each on 16 vCPUs (AMD EPYC, Intel Xeon).", "r²SCAN+rVV10 relaxation of a molecule in our DFT code, with the learned potential PET-MAD choosing the steps (43 atoms): 376 s on 16 vCPUs (AMD EPYC).", "r²SCAN+rVV10 single point of a molecule in our DFT code, with a search for lower electronic states (43 atoms): 114 s on 16 vCPUs (AMD EPYC).", "r²SCAN+rVV10 relaxation in our DFT code, with the learned potential PET-MAD, given Zn for Co, choosing the steps, 7 runs (120 to 163 atoms): 60 to 137 s each on one H100.", "search for the step's paths with the learned potential PET-MAD and D3(BJ), 2 runs (163 atoms): 6,792 to 12,921 s each on 32 vCPUs (AMD EPYC).", "first guesses at the step's saddles with the learned potential PET-MAD and D3(BJ), 2 runs (163 atoms): 695 to 796 s each on 16 vCPUs (AMD EPYC, Intel Xeon).", "searches for saddles and their ends with a learned potential, and not DFT, 6 runs (163 atoms): 59 to 1,065 s each on one shared H100.", "turning groups about their bonds, with no energies, 2 runs: 3 to 4 s each on 4 vCPUs (AMD EPYC, Intel Xeon).", "checks of the proposed structures with the learned potential PET-MAD and D3(BJ), 2 runs (163 atoms): 501 to 530 s each on 8 vCPUs (AMD EPYC, Intel Xeon).", "r²SCAN+rVV10 search for saddles and their ends in our DFT code, with the learned potential PET-MAD, given Zn for Co, choosing the steps, 12 runs (163 atoms): 2,710 to 55,981 s each on 16 vCPUs (AMD EPYC, Intel Xeon).", "r²SCAN+rVV10 relaxation in our DFT code, with the learned potential PET-MAD, given Zn for Co, choosing the steps, 11 runs (120 to 163 atoms): 634 to 3,763 s each on 16 vCPUs (AMD EPYC, Intel Xeon).", "rev-vdW-DF2 single point in our DFT code, with a search for lower electronic states, 3 runs (120 to 163 atoms): 201 to 868 s each on 16 vCPUs (AMD EPYC, Intel Xeon).", "optB88-vdW single point in our DFT code, with a search for lower electronic states, 3 runs (120 to 163 atoms): 193 to 1,045 s each on 16 vCPUs (AMD EPYC, Intel Xeon).", "HSE06-D3(BJ) single point in our DFT code, with a search for lower electronic states, 2 runs (148 to 163 atoms): 4,741 to 6,939 s each on 16 vCPUs (Intel Xeon).", "rev-vdW-DF2 single point of a molecule in our DFT code, with a search for lower electronic states (43 atoms): 78 s on 16 vCPUs (AMD EPYC).", "optB88-vdW single point of a molecule in our DFT code, with a search for lower electronic states (43 atoms): 86 s on 16 vCPUs (AMD EPYC).", "HSE06-D3(BJ) single point of a molecule in our DFT code, with a search for lower electronic states (43 atoms): 18 s on one H200.", "HSE06-D3(BJ) single point in our DFT code, with a search for lower electronic states (120 atoms): 42 s on one H200.", "rev-vdW-DF2 single points on 5 structures in our DFT code, with a search for lower electronic states (163 atoms): 1,153 s on 16 vCPUs (AMD EPYC).", "optB88-vdW single points on 5 structures in our DFT code, with a search for lower electronic states (163 atoms): 998 s on 16 vCPUs (AMD EPYC).", "HSE06-D3(BJ) single points on 5 structures in our DFT code, with a search for lower electronic states (163 atoms): 16,825 s on 16 vCPUs (Intel Xeon).", "r²SCAN+rVV10 relaxation of a molecule in our DFT code, with the learned potential PET-MAD choosing the steps, 2 runs (15 atoms): 60 to 92 s each on 8 vCPUs (Intel Xeon).", "r²SCAN+rVV10 single point of a molecule in our DFT code, with a search for lower electronic states, 2 runs (15 atoms): 44 to 80 s each on 8 vCPUs (Intel Xeon).", "rev-vdW-DF2 single point of a molecule in our DFT code, with a search for lower electronic states, 2 runs (15 atoms): 21 to 26 s each on 8 vCPUs (AMD EPYC).", "optB88-vdW single point of a molecule in our DFT code, with a search for lower electronic states, 2 runs (15 atoms): 22 to 27 s each on 8 vCPUs (AMD EPYC).", "HSE06-D3(BJ) single point of a molecule in our DFT code, with a search for lower electronic states, 2 runs (15 atoms): 29 to 36 s each on 8 vCPUs (AMD EPYC).", "rev-vdW-DF2 single points on 4 structures in our DFT code, with a search for lower electronic states (163 atoms): 3,948 s on 16 vCPUs (Intel Xeon).", "optB88-vdW single points on 4 structures in our DFT code, with a search for lower electronic states (163 atoms): 1,491 s on 16 vCPUs (Intel Xeon).", "HSE06-D3(BJ) single points on 4 structures in our DFT code, with a search for lower electronic states (163 atoms): 6,605 s on 16 vCPUs (AMD EPYC).", "rev-vdW-DF2 single points on 6 structures in our DFT code, with a search for lower electronic states (163 atoms): 3,778 s on 16 vCPUs (Intel Xeon).", "optB88-vdW single points on 6 structures in our DFT code, with a search for lower electronic states (163 atoms): 5,606 s on 16 vCPUs (Intel Xeon).", "HSE06-D3(BJ) single points on 6 structures in our DFT code, with a search for lower electronic states (163 atoms): 35,813 s on 16 vCPUs (Intel Xeon).", "r²SCAN+rVV10 force constants by finite differences in our DFT code, 44 runs (43 to 163 atoms): 715 to 6,198 s each on 16 vCPUs (AMD EPYC, Intel Xeon).", "r²SCAN+rVV10 force constants by finite differences in our DFT code (120 atoms): 504 s on 32 vCPUs (AMD EPYC)."]}